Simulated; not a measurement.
{"formula": "Sr3Ta2O8", "space_group": "C2/c", "property": "electric field gradients and quadrupole couplings", "method": {"name": "r²SCAN", "program": "dft", "known_error": "In our tests on 74 crystals, 83 quadrupole couplings of various elements lay typically 10% from the measured ones, and within 25% four times in five, though small ones can be far off."}, "notes": ["The gradients are for atoms at rest. Vzz is the tensor's principal value of largest size. A coupling is the size of eQVzz/h, for the isotope's tabulated quadrupole moment Q (Stone, IAEA, INDC(NDS)-0833, 2021). A site's number counts its element's sites in the structure's order.", "Spin–orbit coupling is left out, which can move the gradients at and beside Ta. In our tests it moved some heavy elements' by next to nothing, and Bi's in Bi₂Se₃ by over half.", "The remaining notes are on the crystal's structure and ground state.", "In a wide-gap oxide of Ti, V, Nb, Ta, Mo or W, the gap in r²SCAN is typically 0 to 15% below the measured edge of absorption, by our tests."], "caution": "Some of these results are doubtful; see the notes after them.", "structure": {"cell": {"a": 9.884, "b": 9.082, "c": 9.61, "beta": 112.72}, "sites": [["Sr", "4e", 0, 0.2393, 0.25], ["Sr", "8f", 0.1845, 0.0534, 0.0027], ["Ta", "8f", 0.0668, 0.357, 0.6228], ["O", "8f", 0.0467, 0.4499, 0.4134], ["O", "8f", 0.0552, 0.1774, 0.5208], ["O", "8f", 0.1199, 0.2914, 0.8459], ["O", "8f", 0.2311, 0.0886, 0.297]], "relaxed_in": "r²SCAN", "starting_structure": "a calculated one from the Alexandria database"}, "values": {"sites": {"Sr1": {"Vzz_1e21_V_per_m2": -8.25, "asymmetry": 0.93, "isotope": "87Sr", "quadrupole_coupling_size_MHz": 60.8, "highest_NQR_line_MHz": 9.38}, "Sr2": {"Vzz_1e21_V_per_m2": 4.92, "asymmetry": 0.79, "isotope": "87Sr", "quadrupole_coupling_size_MHz": 36.3, "highest_NQR_line_MHz": 5.73}, "Ta": {"Vzz_1e21_V_per_m2": 17.7, "asymmetry": 0.95, "isotope": "181Ta", "quadrupole_coupling_size_MHz": 1358, "highest_NQR_line_MHz": 263}, "O1": {"Vzz_1e21_V_per_m2": 2.49, "asymmetry": 0.34, "Vzz_axis": "at 28° to its shortest bond (to Ta)", "isotope": "17O", "quadrupole_coupling_size_MHz": 1.54, "highest_NQR_line_MHz": 0.452}, "O2": {"Vzz_1e21_V_per_m2": 1.47, "asymmetry": 0.7, "Vzz_axis": "at 24° to its shortest bond (to Ta)", "isotope": "17O", "quadrupole_coupling_size_MHz": 0.913, "highest_NQR_line_MHz": 0.254}, "O3": {"Vzz_1e21_V_per_m2": -4.95, "asymmetry": 0.09, "Vzz_axis": "at 68° to its shortest bond (to Ta)", "isotope": "17O", "quadrupole_coupling_size_MHz": 3.06, "highest_NQR_line_MHz": 0.918}, "O4": {"Vzz_1e21_V_per_m2": -2.56, "asymmetry": 0.21, "Vzz_axis": "at 71° to its shortest bond (to Ta)", "isotope": "17O", "quadrupole_coupling_size_MHz": 1.59, "highest_NQR_line_MHz": 0.472}}}, "ground_state": {"method": "r²SCAN", "program": "dft", "energy_above_hull_meV_per_atom": 68, "magnetic_order": "none"}, "notes_on_the_results": {"notes": ["By Löwdin's projections, O1's p orbital along the axis of Vzz holds 1.63 electrons, and the two across it 1.68 each on average; O3's p orbital along the axis of Vzz holds 1.72 electrons, and the two across it 1.63 each on average; O4's p orbital along the axis of Vzz holds 1.69 electrons, and the two across it 1.63 each on average. These counts move charge from anions to cations, so they compare only between sites with like neighbours, and to about 0.03 electron. In our tests an imbalance of under 0.2 electron followed the gradient poorly.", "Where the asymmetry is near 1, Vzz's sign and axis say little."]}, "run_times": {"this_property": ["r²SCAN single point with electric field gradients (26 atoms, 96 k-points): 11 s on 16 vCPUs (AMD EPYC).", "r²SCAN single point (26 atoms, 96 k-points): 16 s on 16 vCPUs (AMD EPYC).", "Together these used 7.2 vCPU-minutes."]}}